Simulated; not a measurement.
{"formula": "Sc2InAl2", "space_group": "Cmmm", "property": "plasma frequency and Fermi velocity", "method": {"name": "r²SCAN", "program": "The DFT code and BoltzTraP2 26.3.1", "known_error": "In our tests on 28 metals, its plasma frequencies missed the measured ones by 13% in the median and were mostly too high, most of all in the magnets Fe and FeSn, at 1.7 and 2.6 times the measured."}, "notes": ["BoltzTraP2 interpolated the bands from 351 irreducible k-points. The sums over the Fermi surface are at 300 K, without spin–orbit coupling. The plasma frequency is Drude's, unscreened. All electrons are taken to have one mean free path λ, which isn't calculated. Correlations that make electrons heavier are left out."], "structure": {"cell": {"a": 4.411, "b": 14.083, "c": 3.196}, "sites": [["Sc", "4i", 0, 0.1196, 0], ["In", "2c", 0.5, 0, 0.5], ["Al", "4j", 0, 0.298, 0.5]], "relaxed_in": "r²SCAN", "starting_structure": "a calculated one from the Alexandria database"}, "values": {"plasma_frequency_eV": 3.61, "rms_fermi_velocity_1e5_m_per_s": 4.1, "resistivity_times_mean_free_path_1e-16_ohm_m2": 18.6, "lowest_plasma_frequency_eV": 3.12, "highest_plasma_frequency_eV": 4.25, "resistivity_times_mean_free_path_along_best_axis_1e-16_ohm_m2": 17.8, "resistivity_times_mean_free_path_along_worst_axis_1e-16_ohm_m2": 19.9}, "ground_state": {"method": "r²SCAN", "program": "dft", "energy_above_hull_meV_per_atom": 15, "magnetic_order": "none"}, "notes_on_the_results": {"notes": ["The plasma frequency is 4.25 eV along c, 3.36 along a and 3.12 along b, with a root mean square of 3.61. On their own k-mesh, these sums have 0.59 states per eV and atom at the Fermi level.", "The resistivity times λ is 17.8 × 10⁻¹⁶ Ω m² along a, 18.1 along c and 19.9 along b, with a harmonic mean of 18.6."]}, "run_times": {"this_property": ["r²SCAN single point with band energies, 3 runs (5 atoms, 432 k-points): from 11 s (bands at 132 k-points) to 15 s (bands at 351 k-points) on 4 vCPUs (AMD EPYC), summing to 38 s.", "BoltzTraP2, band interpolation and Boltzmann transport, 2 runs (5 atoms, 5 bands): 6 s (132 irreducible k-points) and 7 s (351 irreducible k-points) on 4 vCPUs (AMD EPYC).", "Together these used 3.4 vCPU-minutes."]}}